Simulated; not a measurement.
{"formula": "MgCoMnO4", "space_group": "P2/m", "property": "magnetic ordering temperature, exchange couplings and magnons", "method": {"name": "r²SCAN+U (U = 2.3 eV on Co and 1.7 eV on Mn) fit to collinear orders' energies, with a classical Monte Carlo", "program": "The DFT code and UppASD 6.0.2", "known_error": "On oxides and fluorides with a U it was mostly too low, and came within a quarter of the measured ordering temperature for 7 of 9 in our first test but only 1 of 11 in a second, where it gave 0.1 to 2 times the measured one, and it was far too high for a ferromagnetic iodide."}, "notes": ["These values belong to the calculated collinear order, which may well not be the real one, and another order would have others.", "The couplings are from the energies of collinear orders, with the relaxed crystal held. 30 runs were made, in cells of up to 28 atoms. The k-meshes have 32 to 120 points.", "The Curie–Weiss temperature is much rougher than an ordering temperature, and can have the wrong sign where couplings compete.", "A coupling's neighbours are the number of such pairs that an atom of its first site has, on average.", "With the same couplings, quantum spins S would have mean-field and Curie–Weiss temperatures (S + 1)/S times as large as these classical ones.", "With a U the couplings and magnons may still be too strong. Classical spins order too low, which can hide that in the temperature.", "The remaining notes are on the crystal's structure and ground state.", "In our tests on oxides, the gap in r²SCAN with a U missed measured ones by 0.5 eV on average, and was about as often too wide as too narrow.", "r²SCAN+U can choose the wrong magnetic order, or give one to a crystal that really has none."], "caution": "Some of these results are doubtful; see the notes after them.", "structure": {"cell": {"a": 5.175, "b": 2.913, "c": 5.134, "beta": 108.88}, "sites": [["Mg", "1a", 0, 0, 0], ["Co", "1g", 0.5, 0, 0.5], ["Mn", "1f", 0, 0.5, 0.5], ["O", "2m", 0.2075, 0, 0.71], ["O", "2n", 0.2221, 0.5, 0.2692]], "relaxed_in": "r²SCAN+U (U = 2.3 eV on Co and 1.7 eV on Mn)", "starting_structure": "a calculated one from the Materials Project"}, "values": {"neel_temperature_K": 29, "mean_field_temperature_K": 102, "curie_weiss_temperature_K": 23, "model_keeps_the_order": null, "magnon_bandwidth_meV": null, "mean_spins_with_what_they_induce_μB": {"Co": 3.0, "Mn": 3.0}, "chief_couplings": [{"pair": "Co–Co", "distance_Å": 2.91, "neighbours": 2, "spins": "parallel", "J_meV": 5.3}, {"pair": "Co–Co", "distance_Å": 5.18, "neighbours": 2, "spins": "parallel", "J_meV": -0.14}, {"pair": "Co–Co", "distance_Å": 5.83, "neighbours": 2, "spins": "parallel", "J_meV": -0.13}, {"pair": "Co–Co", "distance_Å": 5.9, "neighbours": 4, "spins": "opposed", "J_meV": -0.04}, {"pair": "Co–Co", "distance_Å": 5.94, "neighbours": 4, "spins": "parallel", "J_meV": -0.7}, {"pair": "Co–Co", "distance_Å": 6.0, "neighbours": 2, "spins": "opposed", "J_meV": -0.33}, {"pair": "Mn–Mn", "distance_Å": 2.91, "neighbours": 2, "spins": "parallel", "J_meV": 13.6}, {"pair": "Mn–Mn", "distance_Å": 5.13, "neighbours": 2, "spins": "opposed", "J_meV": -0.12}, {"pair": "Mn–Mn", "distance_Å": 5.18, "neighbours": 2, "spins": "parallel", "J_meV": -0.47}, {"pair": "Mn–Mn", "distance_Å": 5.83, "neighbours": 2, "spins": "parallel", "J_meV": -1.7}, {"pair": "Mn–Mn", "distance_Å": 5.9, "neighbours": 4, "spins": "opposed", "J_meV": -0.19}, {"pair": "Mn–Mn", "distance_Å": 5.94, "neighbours": 4, "spins": "parallel", "J_meV": -0.15}, {"pair": "Co–Mn", "distance_Å": 2.97, "neighbours": 4, "spins": "opposed", "J_meV": -1.5}, {"pair": "Co–Mn", "distance_Å": 5.08, "neighbours": 4, "spins": "opposed", "J_meV": -0.35}, {"pair": "Co–Mn", "distance_Å": 5.16, "neighbours": 4, "spins": "parallel", "J_meV": -0.11}]}, "ground_state": {"method": "r²SCAN+U", "program": "dft", "energy_above_hull_meV_per_atom": 30, "magnetic_order": "antiferromagnetic"}, "notes_on_the_results": {"notes": ["They are fitted to E = −Σ J e·e over pairs of unit vectors, so a positive J favours parallel spins. There are 16 couplings, out to 6.0 Å, which take in those of longer bonds. Of the couplings, 1 is too small to tell from none, and taken as none. The fit has no separate term for one bond within that reach, at 6.00 Å, so its coupling is either missing or taken in by others. The fit misses the energies by 0.04 meV per spin, where those energies span 23 meV per spin.", "All of one atom's couplings add up to: Co +15.2, Mn +30.3 meV. In such a sum each counts as positive where it favours this order. In the model, parallel spins lie 8.3 meV per spin above this order, with the structure held.", "Cooled in UppASD, the model ends in a spiral or canted state, 0.03 meV per spin below this order. That gain is 0.3% of the cooled state's energy. In that state the Co–Mn pairs at 2.97 Å that are opposed in this order have a mean cosine of −0.87, and the Co–Co pairs at 5.94 Å that are parallel in this order have a mean cosine of +0.50. The gain is under twice what the fit misses its own energies by, so it doesn't show which state is really lower.", "In a classical Monte Carlo (UppASD) the cooled state orders at 29 K, against 102 K in mean field. That state isn't the collinear order that was calculated, but is nearly level with it and has no net moment either, so its temperatures are taken for the crystal's. In one direction its order has next to no stiffness, since its layers or chains are hardly coupled or since couplings cancel, and a lone layer or chain of such spins never quite orders. So the Monte Carlo's figure is only an estimate: the temperature at which the order spreads across the finite sample that was simulated, or across one of its layers. Whether and where the real crystal orders would depend on its anisotropy and on quantum fluctuations, which are left out.", "The remaining notes are on the crystal's structure and ground state.", "In rougher runs, whose k-points may differ, another magnetic order lies only 0.5 meV per Co or Mn atom above the one that is given, and has a gap in r²SCAN+U that is about 0.3 eV narrower."]}, "run_times": {"this_property": ["r²SCAN+U single point, 17 runs (spin-polarised): from 11 s (7 atoms, 120 k-points) to 20 s (14 atoms, 72 k-points) on 4 vCPUs (AMD EPYC), summing to 4.5 min.", "r²SCAN+U single point, 13 runs (28 atoms, spin-polarised): from 11 s (36 k-points) to 16 s (32 k-points) on 16 vCPUs (AMD EPYC), summing to 2.7 min.", "UppASD, classical Heisenberg Monte Carlo temperature scan with the model's ground state and spin waves (4 spins and 56 couplings per cell, supercells of some thousands of spins): 2.4 min on 16 vCPUs (AMD EPYC).", "Together these used 98 vCPU-minutes."]}}